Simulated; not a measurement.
{"title": "A matched pair for the selective deposition of Mo: Mo(NtBu)₂(NMe₂)₂, with hexyne as the inhibitor, on TiN(100) and on Al₂O₃", "precursor": "Mo(NtBu)₂(NMe₂)₂ [bis(tert-butylimido)bis(dimethylamido)molybdenum]", "inhibitor": "hexyne [3-hexyne]", "co-reactant": "H₂ [hydrogen]", "series": ["Selective deposition: each precursor, after hexyne [3-hexyne], on two surfaces. The first is bare TiN(100), and the second is amorphous Al₂O₃ with 7.2 OH per nm²", "Selective deposition: Mo(NtBu)₂(NMe₂)₂ [bis(tert-butylimido)bis(dimethylamido)molybdenum], after each inhibitor, on two surfaces. The first is bare TiN(100), and the second is amorphous Al₂O₃ with 7.2 OH per nm²"], "method": "Plane-wave PAW DFT, on periodic slabs. Learned potentials quenched any glass and proposed the poses and paths, and r²SCAN+rVV10 refined the lowest, so it gives the structures, bond lengths and charges. The other functionals' energies are single points on those structures, with hybrids only where the slab has a gap. A lower pose or path may exist, and only a few sorts of first reaction were searched. On a layer those were up to three sorts at what is left of the surface, and one attack on the inhibitor.", "known_errors": "Such calculations failed our test of whether they predict a measured selectivity. A kinetic rule, which we fixed beforehand, turned their energies into a call of growth on one surface, on the other, or with no selectivity. It was right for 22 of 50 published cases (44%), where always saying “no selectivity” is right for 25. Of the 25 selective cases it got 6 and had 3 backwards, and it called 9 of the other 25 selective. Where all the functionals agreed it was right for 19 of 38. On 24 further cases it got 11, as does that same guess. This tests the slabs, the energies and that rule together, and says nothing of any one energy's accuracy. The simpler comparisons of rates that are given here weren't tested themselves, and neither they nor the methods' agreement should be read as a forecast of whether or where a film grows. Each surface is one small, ideal patch, which is taken to stay as it is. A rate is that of the most reactive site that was found, however scarce, so a face with few such sites can seem as reactive as one with many. Steps, grain boundaries, dirt, later reactions, the precursor's decomposition in the gas and the growth of nuclei are left out, so a ratio of first steps' rates isn't a film's selectivity. This method's transition states missed our check against measurements: r²SCAN+rVV10 put 18 of 19, mostly of small molecules on silicon and metals, lower against the gas than experiments do, and was off by 0.38 eV on average (76% of their mean size, or 3.7 decades in a rate at 250 °C), and rev-vdW-DF2 by 0.30 eV (59%). A second check judged r²SCAN+rVV10's mean errors by pass marks that we fixed beforehand. Its measurements are mostly of small molecules, and its desorptions mostly of weakly bound ones, near 200 K. The 55 free-energy barriers to desorption from metals were 22% off, mostly too high, which passes, but is no better than guessing one value for all (rev-vdW-DF2 was 30% off, mostly too low, and misses). Without Au and Ag r²SCAN+rVV10's error is 32%, which would miss. The 31 on bare oxides and graphite were 18% off, which passes (rev-vdW-DF2 was 29% off, and misses). The 20 prefactors of desorption were 1.5 decades off, mostly too high, which only just passes, but is no better than guessing one value for all. The 16 free-energy barriers to a first reaction on metals were 26% off, mostly too low, which misses (rev-vdW-DF2 was 26% off, mostly too low, and misses). The 14 free-energy barriers to a layer's decomposition on metals were 51% off, mostly too high, which misses, and is no better than guessing one value for all (rev-vdW-DF2 was 50% off, and misses). The worst was four times too high, in a perfect layer that left its fragments no free site, and 3 more layers gave no value. The 10 chances that a precursor reacts at a collision were 4.2 decades off, too high in 8, which misses, and is no better than guessing one value for all (rev-vdW-DF2 was 4.0 decades off, too high in 8, and misses). About half of those references are our estimates from the dose that saturates a face, whereas the calculation is for its best site. The 12 chances that H₂ or CH₄ reacts at a collision with a metal were 1.6 decades off, too high in 12, which passes (rev-vdW-DF2 was 1.0 decades off, too high in 10, and passes). The 43 full layers' densities were 27% off, which misses. On metals the outcome was right for 42 of 43 molecules that react on heating, and 18 of 27 that leave whole, which misses. Another 5 of its slowest cases hadn't ended. No rate was checked for a precursor of Mo, Ru or Hf, on a native oxide, or for any precursor on a layer. The Al₂O₃ slab isn't in its lowest form. The values here count from the slab as it was prepared, unless they say otherwise.", "definitions": "Energies are electronic ones, in eV, with no zero-point term. A binding energy, a top and a reaction energy count from the surface and the molecule apart, and are negative where they lie lower. A reaction's top is its highest saddle, or what stands in for one, and its products may lie higher still. Its barrier is that top above the whole molecule's bound state, as it's given. No barrier was searched between that state and the gas or a path's start, so the desorption barrier is taken as the binding's size. A reaction's values are those of the site where its path was followed, and its product may lie lower at another. A table of the fastest reaction's rates takes each method's own fastest at each temperature. Where an earlier saddle is given, though, it does lie between the gas and the bound state, and the top is the highest after it. But on a layer each reaction's way in from the gas was followed too, and gives the top where it's the harder step. A layer's loss counts from the intact layer, with any co-reactant apart. It's that of one of the better-held molecules, so a weaker one may go sooner, and the last ones later. A method that has no value for it is given r²SCAN+rVV10's in the fates. Those and the uptakes are a freshly dosed layer's, before any co-reactant. A star marks what is bound to the surface, and ·H a molecule or ligand that has taken up a hydrogen.", "rates": {"about": "Rates are by transition-state theory, from each named method's energies on r²SCAN+rVV10's structures, with a value for each temperature. The spread is the range of the methods' logarithms. rev-vdW-DF2 and optB88-vdW are close kin, so their agreement shows little. Gases are ideal, with their translation, rigid rotation, symmetry number and spin. Calculated vibrations are r²SCAN+rVV10's harmonic ones, of the whole molecule and of the surface's light atoms that it engages. A small imaginary one counts as real, and any under 50 cm⁻¹ is raised to that. Estimated vibrations come from a rule of ours, which turns a gas's rigid motions into soft vibrations and is fitted to calculated ones, so their prefactors are only typical ones. On 919 calculated states, most of them outside that fit, it misses the free energy's thermal part by 12% on average (about 13-fold in a rate at 280 °C), and by far more with bulky ligands, so it's shifted to match a like calculated state where there is one. For a bulky precursor that is bonded or reacting on an insulator's layer, that shift instead comes from fits of ours to how tightly its structure is held, made on about 4,000 calculated states. With each face left out in turn, they miss those states' thermal part by 5% on average (about threefold in a rate at 250 °C). They're less sure in the most crowded states, and at a top that is no saddle. On a conductor's layer the same fits are used, and are less sure, since they were made on insulators. They're corrected there by half of their mean miss on the clean face, for that precursor or else for others. Every site is taken to cover 0.2 nm², to match the calculated one, to ignore its neighbours and to trap each molecule that strikes it while it's empty. Desorption follows from that by detailed balance. Where an earlier saddle lies between the gas and the bound molecule, desorption has to cross that too. “At once” marks a constant over kT/h, about 10¹³ s⁻¹, where this theory fails and no spread is given. A reaction's rate is how fast an unreacted site is converted for good, if that were its only reaction. A product can fall back until its by-product leaves, or until a further step uses it up, which is assumed to take a second. Only the time that a site spends unreacted is counted, so a rate can exceed that step's. A layer's group that leaves as a molecule counts as lost only once it's in the gas. An H atom that splits off an arriving molecule on a metal is assumed not to return. The rate includes the wait for a molecule, so it can't exceed the collisions, and methods that all reach that limit may still differ on the barrier. Tunnelling, other conformers and a weakly bound molecule's free gliding are left out, so the spread isn't the whole error. These are single steps on an ideal face, and not rates of growth.", "celsius": [150, 250, 350], "pressures_Pa": {"precursor": 10, "inhibitor": 100, "co-reactant": 100}}, "surfaces": {"TiN(100)": {"is": "bare TiN(100)", "work_function_eV": {"r²SCAN+rVV10": 2.78}}, "Al₂O₃": {"is": "amorphous Al₂O₃ with 7.2 OH per nm²", "note": "This is one patch of 1.1 nm² of one glass, whose sites differ from each other and from other patches'.", "slab's_band_edges_from_the_vacuum_eV": {"r²SCAN+rVV10": {"highest_filled": -6.72, "lowest_empty": -2.13}, "HSE06-D3(BJ)": {"highest_filled": -7.6, "lowest_empty": -1.92}}}}, "precursor_on_the_clean_surfaces": {"TiN(100)": {"cell": "1.78 nm², 160 atoms before the gas, 3×3 k-points and 510 eV", "whole_molecule": {"shortest_distances_Å": {"its N to the face's Ti": 1.93, "its Mo to the face's N": 2.06}, "its_most_stretched_bond": "Mo–N, by 16%", "bader_charge_of_the_bound_molecule_e": -1.49, "binding_energy_eV": {"r²SCAN+rVV10": -4.38, "rev-vdW-DF2": -3.51, "optB88-vdW": -3.94, "spread": "0.87 eV (20%)"}, "vibrations": "calculated", "desorption": {"log10_prefactor_per_second_at_250_C": 24.7, "log10_rate_constant_per_second": {"r²SCAN+rVV10": [-26.5, -16.7, -10.1], "rev-vdW-DF2": [-16.2, -8.3, -3.0], "optB88-vdW": [-21.3, -12.5, -6.5], "spread": [10.3, 8.4, 7.1]}}}, "fastest_reaction_by_r²SCAN+rVV10_at_250_C": {"equation": "Mo(NtBu)₂(NMe₂)₂ → Mo(NtBu)₂(NMe₂)* + NMe₂*", "doubts": ["Some of these results are doubtful; see the notes after them."], "sort": "scission of its Mo–NMe₂ bond", "lengths_at_its_top_Å": {"Mo–N, parting": 3.7}, "bader_charge_of_the_gas's_atoms_at_its_end_e": -1.53, "reaction_energy_eV": {"r²SCAN+rVV10": -4.17, "rev-vdW-DF2": -3.3, "optB88-vdW": -3.75, "spread": "0.87 eV (21%)"}, "vibrations": "calculated", "log10_prefactor_per_second_at_250_C": 13.6, "notes_on_the_results": {"doubts": ["By r²SCAN+rVV10 at 250 °C its product mostly falls back, so its rate rests on the assumed further step, and would be higher if that is quicker."]}}, "other_reactions": [{"equation": "Mo(NtBu)₂(NMe₂)₂ → C₁₂H₂₉MoN₄* + H*, by C–H scission, with the H going to the face's N", "doubts": ["Some of these results are doubtful; see the notes after them."], "r²SCAN+rVV10": {"reaction_energy_eV": -2.49}, "notes_on_the_results": {"doubts": ["At 250 °C its product mostly falls back.", "Its product is only a shoulder just past the saddle, and no settled form of it was found."]}}]}, "Al₂O₃": {"doubts": ["Some of these results are doubtful; see the notes after them."], "whole_molecule": {"shortest_distances_Å": {"its N to the face's Al": 1.97, "its Mo to the face's O": 2.08, "its N to the face's H": 1.49}, "its_most_stretched_bond": "Mo–N, by 13%", "bader_charge_of_the_bound_molecule_e": 0.0, "binding_energy_eV": {"r²SCAN+rVV10": -1.76, "rev-vdW-DF2": -1.32, "optB88-vdW": -1.71, "HSE06-D3(BJ)": -1.75, "ωB97M-V": -1.79, "spread": "0.47 eV (27%)"}, "vibrations": "calculated", "desorption": {"log10_prefactor_per_second_at_250_C": 24.6, "log10_rate_constant_per_second": {"r²SCAN+rVV10": [4.5, 8.3, 10.9], "rev-vdW-DF2": [9.7, 12.3, 12.8], "optB88-vdW": [5.0, 8.7, 11.3], "HSE06-D3(BJ)": [4.5, 8.3, 10.9], "ωB97M-V": [4.1, 8.0, 10.7], "spread": [5.6, 4.3, 2.1]}}}, "fastest_reaction_by_r²SCAN+rVV10_at_250_C": {"equation": "O–H* + Mo(NtBu)₂(NMe₂)₂ → O–Mo(NtBu)₂(NMe₂)* + HNMe₂ (one of its paths)", "doubts": ["Some of these results are doubtful; see the notes after them."], "sort": "exchange of its NMe₂ with the face's O–H", "lengths_at_its_top_Å": {"O–H, parting": 1.17, "H–N, forming": 1.35, "Mo–O, forming": 2.63}, "reaction_energy_with_the_by_product_in_the_gas_eV": {"r²SCAN+rVV10": -0.85, "rev-vdW-DF2": -0.6, "optB88-vdW": -0.92, "HSE06-D3(BJ)": -1.03, "ωB97M-V": -0.97, "spread": "0.43 eV (51%)"}, "the_same_with_the_product_settled_to_a_lower_form_which_the_rates_do_not_use_eV": {"r²SCAN+rVV10": -1.72, "rev-vdW-DF2": -1.39, "optB88-vdW": -1.73, "HSE06-D3(BJ)": -1.85, "ωB97M-V": -1.95, "spread": "0.56 eV (33%)"}, "desorption_barrier_of_the_by_product_eV": {"r²SCAN+rVV10": 1.52, "rev-vdW-DF2": 1.4, "optB88-vdW": 1.54, "HSE06-D3(BJ)": 1.38, "ωB97M-V": 1.65, "spread": "0.27 eV (18%)"}, "vibrations": "calculated", "log10_prefactor_per_second_at_250_C": 15.0, "notes_on_the_results": {"doubts": ["Another proposed path, which might be lower, came to nothing in DFT."]}}, "other_reactions": [{"equation": "O–H* + Mo(NtBu)₂(NMe₂)₂ → O–Mo(NtBu)(NHtBu)(NMe₂)₂*", "doubts": ["Some of these results are doubtful; see the notes after them."], "r²SCAN+rVV10": {"earlier_saddle_on_the_way_to_the_bound_molecule_eV": -1.51, "reaction_energy_eV": -1.77}, "notes_on_the_results": {"doubts": ["At 250 °C its product mostly falls back.", "Its product is only a shoulder just past the saddle, and no settled form of it was found.", "Its path starts from a form in which a proton has moved. The one way there that DFT traced has a saddle above the rest of its path, at about -1.51 eV in r²SCAN+rVV10. The bound molecule lies behind that too, so it counts in the rate from the gas, but not in the barrier from there. Another way might be lower."]}}, {"equation": "O–H* + Mo(NtBu)₂(NMe₂)₂ → O–Mo(NtBu)₂(NMe₂)* + HNMe₂ (one of its paths)", "doubts": ["Some of these results are doubtful; see the notes after them."], "r²SCAN+rVV10": {"reaction_energy_with_the_by_product_in_the_gas_eV": -0.19, "the_same_with_the_product_settled_to_a_lower_form_which_the_rates_do_not_use_eV": -1.03}, "notes_on_the_results": {"doubts": ["No barrier was found.", "Its rate has the by-product leave before the product takes its settled form. If the two go together, the reaction may last more readily than its rate says, by up to 2.6 decades in r²SCAN+rVV10 at 250 °C."]}}], "notes_on_the_results": {"doubts": ["One of the face's protons moved to, or well towards, another atom under the bound molecule. The binding includes that, and no barrier to it was searched for.", "D3's coefficients for Mo switch near these structures, by a step of about 0.13 eV for each such atom, so HSE06-D3(BJ)'s values are less sure."]}}}, "inhibitor_on_the_clean_surfaces": {"TiN(100)": {"cell": "1.16 nm², 104 atoms before the gas, 3×3 k-points and 510 eV", "whole_molecule": {"shortest_distances_Å": {"its C to the face's Ti": 2.04}, "its_most_stretched_bond": "C–C, by 9%", "bader_charge_of_the_bound_molecule_e": -0.81, "binding_energy_eV": {"r²SCAN+rVV10": -1.14, "rev-vdW-DF2": -0.75, "optB88-vdW": -0.95, "spread": "0.39 eV (34%)"}, "vibrations": "calculated", "desorption": {"log10_prefactor_per_second_at_250_C": 17.9, "log10_rate_constant_per_second": {"r²SCAN+rVV10": [4.8, 7.4, 9.0], "rev-vdW-DF2": [9.4, 11.1, 12.2], "optB88-vdW": [7.0, 9.1, 10.5], "spread": [4.6, 3.7, 3.2]}}}, "fastest_reaction_by_r²SCAN+rVV10_at_250_C": {"equation": "hexyne → C₆H₉* + H*, by C–H scission, on the face's metal atoms", "doubts": ["Some of these results are doubtful; see the notes after them."], "sort": "scission of one of its C–H bonds on the face's metal atoms", "lengths_at_its_top_Å": {"C–H, parting": 1.64}, "bader_charge_of_the_gas's_atoms_at_its_end_e": -1.1, "reaction_energy_eV": {"r²SCAN+rVV10": -0.83, "rev-vdW-DF2": -0.46, "optB88-vdW": -0.69, "spread": "0.37 eV (45%)"}, "vibrations": "calculated", "log10_prefactor_per_second_at_250_C": 13.6, "notes_on_the_results": {"doubts": ["By r²SCAN+rVV10 at 250 °C its H could return within a second, so its rate holds only if that H is carried off.", "Its reaction energy is that of a lower form of the product, to which no way was calculated."]}}, "other_reactions": [{"equation": "hexyne → C₆H₁₀*, with new covalent bonds", "r²SCAN+rVV10": {"reaction_energy_eV": -0.85}, "notes_on_the_results": {"doubts": ["At 250 °C its product mostly falls back."]}}, {"equation": "hexyne → C₆H₉* + H*, by C–H scission, with the H going to the face's N", "r²SCAN+rVV10": {"reaction_energy_eV": -0.33}, "notes_on_the_results": {"doubts": ["At 250 °C its product mostly falls back."]}}]}}, "inhibitor_layers": {"TiN(100)": {"form": "a layer of C₆H₉ from hexyne, held by C–Ti bonds (hexyne → C₆H₉* + ½ H₂)", "doubts": ["Some of these results are doubtful; see the notes after them."], "molecules_in_the_cell": 5, "molecules_per_nm2": 2.8, "height_Å": 5.1, "bonds_to_the_face": {"C–Ti": {"for_each_molecule": 2.0, "mean_Å": 2.38}}, "share_of_the_face_hidden_from_above": 0.89, "widest_opening_from_above_Å": 1.5, "widest_opening_with_one_missing_Å": 4.6, "energy_of_adding_the_first_eV": {"r²SCAN+rVV10": -0.92, "rev-vdW-DF2": -0.7, "optB88-vdW": -0.86, "spread": "0.22 eV (24%)"}, "notes_on_the_results": {"doubts": ["The program warned of the cell with 1 molecule (density in vacuum).", "The program warned of the cell with 2 molecules (density in vacuum).", "The program warned of the cell with 3 molecules (density in vacuum).", "The program warned of the cell with 4 molecules (density in vacuum).", "The program warned of the cell with 5 molecules (density in vacuum).", "The program warned of the cell with 6 molecules (density in vacuum).", "The program warned of the layer with a hole (density in vacuum)."]}}, "Al₂O₃": {"no_layer": "No layer was built, since by r²SCAN+rVV10 the whole molecule leaves within a second even at 100 °C, and no reaction that was found would leave a lasting product within an hour at 1 kPa and up to 400 °C."}}, "precursor_on_a_full_layer": {"TiN(100)": {"cell": "1.78 nm², with 235 atoms in the slab and its layer, 2×2 k-points and a cutoff of 510 eV", "not_searched": ["No attack on the inhibitor was searched, since none of the usual sorts suits it and this precursor.", "The clean face's reaction Mo(NtBu)₂(NMe₂)₂ → C₁₂H₂₉MoN₄* + H*, by C–H scission, with the H going to the face's N wasn't searched here."], "whole_molecule": {"shortest_distances_Å": {"its H to an inhibitor's H": 2.05}, "height_of_its_Mo_above_the_undisturbed_layer's_highest_heavy_atom_Å": 2.1, "bader_charge_of_the_bound_molecule_e": 0.01, "binding_energy_eV": {"r²SCAN+rVV10": -0.78, "rev-vdW-DF2": -0.61, "optB88-vdW": -0.98, "spread": "0.37 eV (47%)"}, "vibrations": "estimated", "desorption": {"log10_rate_constant_per_second": {"r²SCAN+rVV10": [11.7, "at once", "at once"], "rev-vdW-DF2": ["at once", "at once", "at once"], "optB88-vdW": [9.4, 11.4, 12.7]}}}, "fastest_reaction_by_r²SCAN+rVV10_at_250_C": {"equation": "Mo(NtBu)₂(NMe₂)₂ → Mo(NtBu)₂(NMe₂)* + NMe₂*", "doubts": ["Some of these results are doubtful; see the notes after them."], "sort": "scission of its Mo–NMe₂ bond", "lengths_at_its_top_Å": {"Mo–N, parting": 3.15}, "reaction_energy_eV": {"r²SCAN+rVV10": 0.34, "rev-vdW-DF2": 0.72, "optB88-vdW": 0.2, "spread": "0.52 eV (153%)"}, "vibrations": "estimated", "log10_prefactor_per_second_at_250_C": 10.6, "notes_on_the_results": {"doubts": ["Its saddle wasn't followed down to the reactants and the products.", "Its product has a MoC₁₀H₂₄N₃ with no bond to the face or the layer. Whether that would stay wasn't calculated.", "The search moved inhibitors by up to 2.2 Å across the face, and the energies include that. No barrier to those moves was calculated, so the layer may block more than this shows.", "Other bonds changed too, or an inhibitor was pushed up, and the energies include that.", "The single point of the reaction's top lies 0.12 eV below the run that made its structure, so the two are probably in different electronic states."]}}}}, "precursor_on_a_layer_with_one_molecule_missing": {"TiN(100)": {"cell": "1.78 nm², with 220 atoms in the slab and its layer, 2×2 k-points and a cutoff of 510 eV", "not_searched": ["No attack on the inhibitor was searched, since none of the usual sorts suits it and this precursor.", "The clean face's reaction Mo(NtBu)₂(NMe₂)₂ → C₁₂H₂₉MoN₄* + H*, by C–H scission, with the H going to the face's N wasn't searched here."], "whole_molecule": {"shortest_distances_Å": {"its H to the face's Ti": 2.68}, "height_of_its_Mo_above_the_undisturbed_layer's_highest_heavy_atom_Å": 1.3, "bader_charge_of_the_bound_molecule_e": -0.01, "binding_energy_eV": {"r²SCAN+rVV10": -1.07, "rev-vdW-DF2": -0.9, "optB88-vdW": -1.32, "spread": "0.42 eV (39%)"}, "vibrations": "estimated", "desorption": {"log10_prefactor_per_second_at_250_C": 19.7, "log10_rate_constant_per_second": {"r²SCAN+rVV10": [8.3, 10.5, 12.0], "rev-vdW-DF2": [10.3, 12.1, "at once"], "optB88-vdW": [5.3, 8.1, 10.0], "spread": [5.0, 4.0, null]}}}}}, "comparison": {"about": "These are calculated steps on ideal slabs, and no forecast of whether or where a film grows, even where the methods agree. A rule that we built on such steps called 22 of 50 published cases of selective deposition rightly (44%), where always saying “no selectivity” gets 25. What follows comes from the same states as the rates above. The precursor's uptake is how often an empty site gains it for at least a second. Where the bound molecule stays that long, every collision is assumed to count, less any that a calculated saddle before that state turns back. Otherwise it's the collisions times the chance of its likeliest reaction that leaves its central atom there. It has a range where a product can fall back or carry that atom off, or where the whole molecule, if it ignored its neighbours, would fill most sites but leaves within a second, as the further step that uses that state up takes a second or no time. Where r²SCAN+rVV10 has a by-product leave within that second, its calculated exit is the further step, and gives no range. By our own criterion the inhibitor stays where a lone molecule takes the layer's form within 100 s at 100 Pa, and then can't return to the gas within a second. A form that loses an H to a metal, or an acidic one to a bare metallic nitride's N or a metal's adsorbed O (whose hop to the metal is assumed), stays instead unless it's over 0.2 eV uphill in free energy, with that H adsorbed or gone as H₂ at 0.1 Pa, and always where we lack the H's energy. The layer is then taken to be complete, unless heat removes one of its molecules, or takes one over the top of a scission on a metal (other than a β hydrogen's), within a second, which may only thin it, and the precursor then has no rate. Nor has it where a form that wouldn't last crosses such a top, or loses one of two fragments other than H, sooner than it returns to the gas. Otherwise, where no form stays the surface is taken to be clean, though a few molecules may still break there, and where only another form does, whose layer wasn't calculated, the precursor has no rate. A layer is full by our own cut-off on what a further molecule gains, and a missing molecule's site is as it was before the inhibitor came. Further bonds, cross-links and reactions of a molecule's leftover ligands are left out, and only a few sorts of loss were searched. A form that has given off a by-product is assumed not to return, though on a hydroxylated oxide it might, by taking a neighbouring OH's proton.", "the_inhibitor's_fate": {"TiN(100)": {"note": "These leave out its decomposition, which has no calculated rate.", "r²SCAN+rVV10": ["stays unless it decomposes", "stays unless it decomposes", "stays unless it decomposes"], "rev-vdW-DF2": ["reacts too slowly to stay", "reacts too slowly to stay", "stays but may not fill its layer"], "optB88-vdW": ["stays unless it decomposes", "stays unless it decomposes", "stays unless it decomposes"]}, "Al₂O₃": {"r²SCAN+rVV10": ["reacts too slowly to stay", "reacts too slowly to stay", "reacts too slowly to stay"], "rev-vdW-DF2": ["reacts too slowly to stay", "reacts too slowly to stay", "reacts too slowly to stay"], "optB88-vdW": ["reacts too slowly to stay", "reacts too slowly to stay", "reacts too slowly to stay"], "HSE06-D3(BJ)": ["reacts too slowly to stay", "reacts too slowly to stay", "reacts too slowly to stay"], "ωB97M-V": ["reacts too slowly to stay", "reacts too slowly to stay", "reacts too slowly to stay"]}}, "log10_of_the_precursor's_uptake_on_TiN(100)_over_that_on_Al₂O₃": {"without the inhibitor": {"r²SCAN+rVV10": [0.0, 0.0, 0.6], "rev-vdW-DF2": [0.2, "0.3 to 1.6", "1.8 to 2.8"], "optB88-vdW": [0.0, 0.0, 0.2], "spread": [0.2, 1.6, 2.6]}}, "at_250_C": {"the inhibitor": "By r²SCAN+rVV10, on TiN(100) the inhibitor stays unless it decomposes, and on Al₂O₃ it reacts too slowly to stay. On TiN(100) the layer's form lasts only if the H that it loses is carried off. On TiN(100) no rate is given for the layer's loss by heat or H₂. By rev-vdW-DF2, on TiN(100) it reacts too slowly to stay.", "without the inhibitor": "By r²SCAN+rVV10, on TiN(100) the precursor binds by 4.4 eV and stays, and is assumed to be taken up at every collision, which is an upper limit, as any barrier on its way in is left out. On Al₂O₃ the precursor is taken up by reacting (O–H* + Mo(NtBu)₂(NMe₂)₂ → O–Mo(NtBu)₂(NMe₂)* + HNMe₂ (one of its paths)), at about 10^4 s⁻¹. Its calculated uptake is within tenfold on the two by r²SCAN+rVV10 and optB88-vdW, but left undecided between the two by rev-vdW-DF2. It's over 1 s⁻¹ on both by all 3 methods."}}, "run_times": {"about": "Measured hours of all the calculations that this pair draws on, most of which other records share. A card is a GPU.", "programs": ["dft", "dft", "PET-MAD-S 1.6.0", "dft-python", "simple-dftd3 1.7"], "r²SCAN+rVV10": {"core_hours": 2958.9}, "rev-vdW-DF2": {"core_hours": 185.33}, "optB88-vdW": {"core_hours": 169.76}, "HSE06-D3(BJ)": {"core_hours": 9.06, "card_hours": 0.11}, "ωB97M-V": {"core_hours": 44.33, "card_hours": 0.38}, "searches, and other runs": {"core_hours": 912.77, "card_hours": 0.31}}}